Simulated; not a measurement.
{"material": "amorphous Ti₀.₈Mg₀.₂O₁.₈ on GaN", "family": "amorphous insulators on GaN and silicon carbide", "design": {"channel": "GaN", "host": "Ti", "guest": "Mg", "share": 0.2, "nitrogen": 0}, "what": "one periodic stack of amorphous Ti₀.₈Mg₀.₂O₁.₈ and GaN(0001), with two interfaces", "formula": "Ga120Mg8Ti32H18N120O81", "method": "Quenched from the melt with the learned potential PET-MAD, and partly relaxed in r²SCAN with the channel's inner planes held. The barriers use this stack's line-up, HSE06 edges for the channel, and dielectric-dependent PBE0 edges for the vibrating glass. The channel is two mirrored halves, whose backs are capped with hydrogen and face each other across a gap.", "check_against_measurements": {"summary": "Barriers for holes were compared with 18 photoemission values from three groups, mostly of simple oxides on GaN. A change of insulator within one group's values was 0.63 eV off, against 1.03 eV for predicting no change, but among the metal oxides alone it was hardly better than predicting no change. Barriers for electrons failed the same check (1.6 eV off, no better than no change), and oxynitrides, the interface's own dipole and the other properties are unchecked.", "properties": {"barrier for holes": {"bar": "missed, with an error in a change of 0.63 eV, where 0.5 was allowed and predicting no change gives 1.03", "least_change_taken_as_resolved": "0.65 eV"}}, "failed": {"barrier for electrons": "an error in a change of 1.63 eV, against a bar of 0.50 and 1.60 for predicting no change"}}, "known_limit": "Against 12 measured cases on GaN and SiC, ten of this method's conduction edges were within about 0.8 eV, as often high as low. MgO's was about 3 eV too low, and that of an oxide of Al and Ti 1.5 eV too high. So a change in the barrier for electrons between insulators was no better than predicting none.", "caveats": ["By our own rule, a cell is partly crystallised if its cations' strongest Bragg peak is over half a perfect crystal's. Glassy ones have 0.15 to 0.4 of it, and some lie between.", "The hybrid's gaps of these glasses can miss those of real films by about 2 eV either way. Silica's is 9.9 eV against a measured 8.9 (Afanas'ev and Stesmans, 2000), and MgO's barriers on GaN are 2.3 eV for holes and 0.1 for electrons, against a measured 1.2 and 2.8 (Supardan and colleagues, 2019)."], "against_photoemission": "This very pair wasn't compared. In the check's TiO₂ on GaN, the insulator's conduction edge over the channel's valence edge is 0.53 eV above one group's measured value, and the barrier for holes is 0.34 eV above one group's measured value. This design may miss by another amount.", "quench_ps": 13.8, "partly_crystallised": false, "strongest_bragg_peak_of_the_cations": 0.481, "barriers_ev": {"electrons": 0.773, "holes": 1.023}, "r2scan_gap_at_one_k_point_ev": 2.398, "largest_force_left_ev_angstrom": 0.032, "structure_from_learned_potential": {"lattice_angstrom": [[9.567, 5.524, 0.0], [-9.567, 5.524, 0.0], [0.0, 0.0, 45.852]], "sites_fractional": [["Ga", 0.9998, 0.4994, 0.6101], ["Ga", 0.1671, 0.8355, 0.6096], ["Ga", 0.001, 0.9992, 0.6119], ["Ga", 0.1613, 0.3288, 0.6119], ["Ga", 0.3304, 0.6662, 0.6126], ["Ga", 0.3305, 0.168, 0.6113], ["Ga", 0.498, 0.4981, 0.6113], ["Ga", 0.6685, 0.8332, 0.6171], ["Ga", 0.5002, 0.9995, 0.6096], ["Ga", 0.6626, 0.3317, 0.6103], ["Ga", 0.8358, 0.6673, 0.6113], ["Ga", 0.8305, 0.1689, 0.6107], ["N", 0.1658, 0.6675, 0.5971], ["N", 0.3343, 0.003, 0.5974], ["N", 0.1639, 0.1654, 0.597], ["N", 0.3292, 0.4981, 0.5991], ["N", 0.5026, 0.8302, 0.5991], ["N", 0.4973, 0.3329, 0.5966], ["N", 0.6673, 0.6688, 0.5994], ["N", 0.8311, 0.9987, 0.6], ["N", 0.6653, 0.1674, 0.5962], ["N", 0.8314, 0.4984, 0.5979], ["N", 0.0002, 0.8345, 0.5967], ["N", 0.9985, 0.3319, 0.5965], ["Ga", 0.1669, 0.6667, 0.5549], ["Ga", 0.3337, 0.001, 0.5549], ["Ga", 0.1662, 0.1665, 0.555], ["Ga", 0.3324, 0.4995, 0.5559], ["Ga", 0.5012, 0.8322, 0.5561], ["Ga", 0.4995, 0.3332, 0.5548], ["Ga", 0.6669, 0.6678, 0.5562], ["Ga", 0.8324, 0.999, 0.5563], ["Ga", 0.6669, 0.1672, 0.5545], ["Ga", 0.833, 0.4998, 0.5552], ["Ga", 0.0, 0.8338, 0.5547], ["Ga", 0.0, 0.3328, 0.5548], ["N", 0.0, 0.5, 0.5413], ["N", 0.1667, 0.8333, 0.5413], ["N", 0.0, 0.0, 0.5413], ["N", 0.1667, 0.3333, 0.5413], ["N", 0.3333, 0.6667, 0.5413], ["N", 0.3333, 0.1667, 0.5413], ["N", 0.5, 0.5, 0.5413], ["N", 0.6667, 0.8333, 0.5413], ["N", 0.5, 0.0, 0.5413], ["N", 0.6667, 0.3333, 0.5413], ["N", 0.8333, 0.6667, 0.5413], ["N", 0.8333, 0.1667, 0.5413], ["Ga", 0.0, 0.5, 0.4986], ["Ga", 0.1667, 0.8333, 0.4986], ["Ga", 0.0, 0.0, 0.4986], ["Ga", 0.1667, 0.3333, 0.4986], ["Ga", 0.3333, 0.6667, 0.4986], ["Ga", 0.3333, 0.1667, 0.4986], ["Ga", 0.5, 0.5, 0.4986], ["Ga", 0.6667, 0.8333, 0.4986], ["Ga", 0.5, 0.0, 0.4986], ["Ga", 0.6667, 0.3333, 0.4986], ["Ga", 0.8333, 0.6667, 0.4986], ["Ga", 0.8333, 0.1667, 0.4986], ["N", 0.1667, 0.6667, 0.4847], ["N", 0.3333, 1.0, 0.4847], ["N", 0.1667, 0.1667, 0.4847], ["N", 0.3333, 0.5, 0.4847], ["N", 0.5, 0.8333, 0.4847], ["N", 0.5, 0.3333, 0.4847], ["N", 0.6667, 0.6667, 0.4847], ["N", 0.8333, 1.0, 0.4847], ["N", 0.6667, 0.1667, 0.4847], ["N", 0.8333, 0.5, 0.4847], ["N", 0.0, 0.8333, 0.4847], ["N", 1.0, 0.3333, 0.4847], ["Ga", 0.1667, 0.6667, 0.442], ["Ga", 0.3333, 1.0, 0.442], ["Ga", 0.1667, 0.1667, 0.442], ["Ga", 0.3333, 0.5, 0.442], ["Ga", 0.5, 0.8333, 0.442], ["Ga", 0.5, 0.3333, 0.442], ["Ga", 0.6667, 0.6667, 0.442], ["Ga", 0.8333, 1.0, 0.442], ["Ga", 0.6667, 0.1667, 0.442], ["Ga", 0.8333, 0.5, 0.442], ["Ga", 0.0, 0.8333, 0.442], ["Ga", 1.0, 0.3333, 0.442], ["N", 0.0, 0.5, 0.428], ["N", 0.1667, 0.8333, 0.428], ["N", 0.0, 0.0, 0.428], ["N", 0.1667, 0.3333, 0.428], ["N", 0.3333, 0.6667, 0.428], ["N", 0.3333, 0.1667, 0.428], ["N", 0.5, 0.5, 0.428], ["N", 0.6667, 0.8333, 0.428], ["N", 0.5, 0.0, 0.428], ["N", 0.6667, 0.3333, 0.428], ["N", 0.8333, 0.6667, 0.428], ["N", 0.8333, 0.1667, 0.428], ["Ga", 0.0, 0.5, 0.3853], ["Ga", 0.1667, 0.8333, 0.3853], ["Ga", 0.0, 0.0, 0.3853], ["Ga", 0.1667, 0.3333, 0.3853], ["Ga", 0.3333, 0.6667, 0.3853], ["Ga", 0.3333, 0.1667, 0.3853], ["Ga", 0.5, 0.5, 0.3853], ["Ga", 0.6667, 0.8333, 0.3853], ["Ga", 0.5, 0.0, 0.3853], ["Ga", 0.6667, 0.3333, 0.3853], ["Ga", 0.8333, 0.6667, 0.3853], ["Ga", 0.8333, 0.1667, 0.3853], ["N", 0.1667, 0.6667, 0.3714], ["N", 0.3333, 1.0, 0.3714], ["N", 0.1667, 0.1667, 0.3714], ["N", 0.3333, 0.5, 0.3714], ["N", 0.5, 0.8333, 0.3714], ["N", 0.5, 0.3333, 0.3714], ["N", 0.6667, 0.6667, 0.3714], ["N", 0.8333, 1.0, 0.3714], ["N", 0.6667, 0.1667, 0.3714], ["N", 0.8333, 0.5, 0.3714], ["N", 0.0, 0.8333, 0.3714], ["N", 1.0, 0.3333, 0.3714], ["H", 0.3333, 1.0, 0.3491], ["H", 0.1667, 0.1667, 0.3491], ["H", 0.3333, 0.5, 0.3491], ["H", 0.5, 0.8333, 0.3491], ["H", 0.6667, 0.6667, 0.3491], ["H", 0.6667, 0.1667, 0.3491], ["H", 0.8333, 0.5, 0.3491], ["H", 0.0, 0.8333, 0.3491], ["H", 1.0, 0.3333, 0.3491], ["Ga", 0.9983, 0.4968, 0.0007], ["Ga", 0.1672, 0.8312, 0.9998], ["Ga", 0.0019, 0.996, 0.9994], ["Ga", 0.1679, 0.3306, 0.9991], ["Ga", 0.3349, 0.6654, 0.9992], ["Ga", 0.3329, 0.1663, 0.0028], ["Ga", 0.4977, 0.4979, 0.9991], ["Ga", 0.667, 0.8346, 0.9994], ["Ga", 0.4989, 0.9978, 0.001], ["Ga", 0.6661, 0.3326, 0.0013], ["Ga", 0.8292, 0.6626, 0.9993], ["Ga", 0.8315, 0.166, 0.0005], ["N", 0.1667, 0.6641, 0.0133], ["N", 0.3328, 0.9986, 0.0148], ["N", 0.1641, 0.1646, 0.0147], ["N", 0.333, 0.4988, 0.0137], ["N", 0.4996, 0.831, 0.0145], ["N", 0.5002, 0.3343, 0.0144], ["N", 0.6638, 0.6662, 0.0134], ["N", 0.8359, 0.9998, 0.013], ["N", 0.6643, 0.1652, 0.0147], ["N", 0.8337, 0.4997, 0.0145], ["N", 0.9977, 0.8269, 0.0136], ["N", 0.0008, 0.3303, 0.0138], ["Ga", 0.167, 0.6665, 0.0562], ["Ga", 0.3334, 0.9995, 0.057], ["Ga", 0.1657, 0.1666, 0.0568], ["Ga", 0.3335, 0.5, 0.0562], ["Ga", 0.5, 0.8326, 0.0566], ["Ga", 0.5004, 0.3342, 0.0569], ["Ga", 0.6662, 0.6667, 0.0561], ["Ga", 0.8339, 0.9998, 0.0561], ["Ga", 0.6663, 0.1664, 0.0569], ["Ga", 0.8338, 0.5006, 0.0567], ["Ga", 0.9996, 0.8322, 0.0562], ["Ga", 0.0005, 0.3328, 0.0564], ["N", 0.0, 0.5, 0.0706], ["N", 0.1667, 0.8333, 0.0706], ["N", 0.0, 0.0, 0.0706], ["N", 0.1667, 0.3333, 0.0706], ["N", 0.3333, 0.6667, 0.0706], ["N", 0.3333, 0.1667, 0.0706], ["N", 0.5, 0.5, 0.0706], ["N", 0.6667, 0.8333, 0.0706], ["N", 0.5, 0.0, 0.0706], ["N", 0.6667, 0.3333, 0.0706], ["N", 0.8333, 0.6667, 0.0706], ["N", 0.8333, 0.1667, 0.0706], ["Ga", 0.0, 0.5, 0.1133], ["Ga", 0.1667, 0.8333, 0.1133], ["Ga", 0.0, 0.0, 0.1133], ["Ga", 0.1667, 0.3333, 0.1133], ["Ga", 0.3333, 0.6667, 0.1133], ["Ga", 0.3333, 0.1667, 0.1133], ["Ga", 0.5, 0.5, 0.1133], ["Ga", 0.6667, 0.8333, 0.1133], ["Ga", 0.5, 0.0, 0.1133], ["Ga", 0.6667, 0.3333, 0.1133], ["Ga", 0.8333, 0.6667, 0.1133], ["Ga", 0.8333, 0.1667, 0.1133], ["N", 0.1667, 0.6667, 0.1272], ["N", 0.3333, 1.0, 0.1272], ["N", 0.1667, 0.1667, 0.1272], ["N", 0.3333, 0.5, 0.1272], ["N", 0.5, 0.8333, 0.1272], ["N", 0.5, 0.3333, 0.1272], ["N", 0.6667, 0.6667, 0.1272], ["N", 0.8333, 1.0, 0.1272], ["N", 0.6667, 0.1667, 0.1272], ["N", 0.8333, 0.5, 0.1272], ["N", 0.0, 0.8333, 0.1272], ["N", 1.0, 0.3333, 0.1272], ["Ga", 0.1667, 0.6667, 0.1699], ["Ga", 0.3333, 1.0, 0.1699], ["Ga", 0.1667, 0.1667, 0.1699], ["Ga", 0.3333, 0.5, 0.1699], ["Ga", 0.5, 0.8333, 0.1699], ["Ga", 0.5, 0.3333, 0.1699], ["Ga", 0.6667, 0.6667, 0.1699], ["Ga", 0.8333, 1.0, 0.1699], ["Ga", 0.6667, 0.1667, 0.1699], ["Ga", 0.8333, 0.5, 0.1699], ["Ga", 0.0, 0.8333, 0.1699], ["Ga", 1.0, 0.3333, 0.1699], ["N", 0.0, 0.5, 0.1839], ["N", 0.1667, 0.8333, 0.1839], ["N", 0.0, 0.0, 0.1839], ["N", 0.1667, 0.3333, 0.1839], ["N", 0.3333, 0.6667, 0.1839], ["N", 0.3333, 0.1667, 0.1839], ["N", 0.5, 0.5, 0.1839], ["N", 0.6667, 0.8333, 0.1839], ["N", 0.5, 0.0, 0.1839], ["N", 0.6667, 0.3333, 0.1839], ["N", 0.8333, 0.6667, 0.1839], ["N", 0.8333, 0.1667, 0.1839], ["Ga", 0.0, 0.5, 0.2266], ["Ga", 0.1667, 0.8333, 0.2266], ["Ga", 0.0, 0.0, 0.2266], ["Ga", 0.1667, 0.3333, 0.2266], ["Ga", 0.3333, 0.6667, 0.2266], ["Ga", 0.3333, 0.1667, 0.2266], ["Ga", 0.5, 0.5, 0.2266], ["Ga", 0.6667, 0.8333, 0.2266], ["Ga", 0.5, 0.0, 0.2266], ["Ga", 0.6667, 0.3333, 0.2266], ["Ga", 0.8333, 0.6667, 0.2266], ["Ga", 0.8333, 0.1667, 0.2266], ["N", 0.1667, 0.6667, 0.2405], ["N", 0.3333, 1.0, 0.2405], ["N", 0.1667, 0.1667, 0.2405], ["N", 0.3333, 0.5, 0.2405], ["N", 0.5, 0.8333, 0.2405], ["N", 0.5, 0.3333, 0.2405], ["N", 0.6667, 0.6667, 0.2405], ["N", 0.8333, 1.0, 0.2405], ["N", 0.6667, 0.1667, 0.2405], ["N", 0.8333, 0.5, 0.2405], ["N", 0.0, 0.8333, 0.2405], ["N", 1.0, 0.3333, 0.2405], ["H", 0.3333, 1.0, 0.2628], ["H", 0.1667, 0.1667, 0.2628], ["H", 0.3333, 0.5, 0.2628], ["H", 0.5, 0.8333, 0.2628], ["H", 0.6667, 0.6667, 0.2628], ["H", 0.6667, 0.1667, 0.2628], ["H", 0.8333, 0.5, 0.2628], ["H", 0.0, 0.8333, 0.2628], ["H", 1.0, 0.3333, 0.2628], ["Ti", 0.3109, 0.3129, 0.9329], ["Ti", 0.241, 0.7547, 0.6746], ["O", 0.5243, 0.0112, 0.649], ["O", 0.0692, 0.6864, 0.6935], ["Mg", 0.5174, 0.6773, 0.937], ["Ti", 0.3275, 0.0328, 0.7149], ["O", 0.9103, 0.7811, 0.7778], ["O", 0.296, 0.8333, 0.8539], ["O", 0.984, 0.4656, 0.9606], ["Ti", 0.4899, 0.3254, 0.6714], ["O", 0.2121, 0.6779, 0.9123], ["Ti", 0.6005, 0.5785, 0.8693], ["O", 0.7022, 0.8539, 0.7238], ["O", 0.7909, 0.4632, 0.9136], ["O", 0.0042, 0.62, 0.8665], ["O", 0.5993, 0.4665, 0.6998], ["O", 0.6589, 0.3237, 0.7572], ["O", 0.1926, 0.3429, 0.9591], ["Ti", 0.9692, 0.656, 0.7756], ["O", 0.8796, 0.5699, 0.737], ["Mg", 0.7448, 0.7786, 0.7604], ["O", 0.4966, 0.9724, 0.9611], ["O", 0.2147, 0.0197, 0.8312], ["O", 0.6176, 0.6066, 0.9089], ["O", 0.6972, 0.1027, 0.7638], ["O", 0.8166, 0.1961, 0.6504], ["O", 0.4264, 0.4536, 0.8578], ["O", 0.888, 0.8294, 0.6984], ["O", 0.0241, 0.9909, 0.6519], ["Ti", 0.3491, 0.8342, 0.9368], ["O", 0.2931, 0.3125, 0.6971], ["O", 0.6811, 0.8627, 0.7904], ["O", 0.0187, 0.4809, 0.6494], ["O", 0.1326, 0.7814, 0.7968], ["Mg", 0.8128, 0.1766, 0.7276], ["O", 0.8789, 0.4953, 0.7961], ["O", 0.7953, 0.1686, 0.9607], ["O", 0.8574, 0.3374, 0.6988], ["O", 0.201, 0.1481, 0.9151], ["Ti", 0.6638, 0.9926, 0.936], ["O", 0.391, 0.1559, 0.7453], ["O", 0.6546, 0.7452, 0.8514], ["Ti", 0.4954, 0.2021, 0.7786], ["O", 0.1117, 0.2826, 0.6513], ["O", 0.0369, 0.9781, 0.9608], ["Ti", 0.4898, 0.1547, 0.9027], ["O", 0.0584, 0.233, 0.8667], ["O", 0.4131, 0.2857, 0.7962], ["O", 0.8824, 0.6873, 0.6501], ["O", 0.4872, 0.1253, 0.8621], ["Ti", 0.0011, 0.4959, 0.7265], ["Ti", 0.8353, 0.4733, 0.8746], ["Mg", 0.5116, 0.8363, 0.7173], ["O", 0.339, 0.9911, 0.9158], ["O", 0.4921, 0.4884, 0.9577], ["Mg", 0.5835, 0.6306, 0.6815], ["O", 0.6485, 0.1617, 0.9155], ["O", 0.3215, 0.1692, 0.9626], ["O", 0.3201, 0.1998, 0.6508], ["O", 0.1832, 0.8484, 0.6501], ["Ti", 0.683, 0.4771, 0.7356], ["O", 0.4864, 0.3128, 0.9152], ["O", 0.9632, 0.1238, 0.6961], ["Ti", 0.2461, 0.4025, 0.8656], ["O", 0.6746, 0.0406, 0.699], ["O", 0.2795, 0.4286, 0.9069], ["Ti", 0.2914, 0.4546, 0.7174], ["O", 0.2756, 0.4057, 0.756], ["O", 0.3181, 0.6784, 0.6523], ["O", 0.1237, 0.6303, 0.7538], ["O", 0.197, 0.3384, 0.8226], ["O", 0.9633, 0.3431, 0.9127], ["O", 0.9156, 0.9727, 0.8245], ["Ti", 0.7233, 0.9039, 0.831], ["Ti", 0.8067, 0.3105, 0.7862], ["O", 0.2047, 0.8537, 0.9598], ["Ti", 0.2564, 0.2988, 0.7885], ["Mg", 0.1553, 0.485, 0.9352], ["Ti", 0.9808, 0.3361, 0.6711], ["O", 0.7089, 0.5079, 0.8575], ["O", 0.8044, 0.0795, 0.8517], ["Ti", 0.2625, 0.8133, 0.7678], ["O", 0.2214, 0.5451, 0.8588], ["O", 0.1792, 0.0211, 0.6959], ["Ti", 0.6354, 0.1433, 0.6727], ["O", 0.0968, 0.1336, 0.789], ["O", 0.9291, 0.3504, 0.7515], ["Ti", 0.0023, 0.1719, 0.8249], ["O", 0.6273, 0.309, 0.6503], ["O", 0.7828, 0.6315, 0.96], ["O", 0.6811, 0.3529, 0.9611], ["O", 0.3385, 0.6669, 0.9583], ["Ti", 0.8038, 0.9343, 0.6913], ["O", 0.643, 0.2303, 0.8075], ["O", 0.2141, 0.8992, 0.7435], ["Ti", 0.3534, 0.9951, 0.8346], ["Ti", 0.1856, 0.6768, 0.8733], ["Ti", 0.0071, 0.8049, 0.675], ["Ti", 0.1925, 0.0167, 0.9421], ["Ti", 0.8923, 0.1949, 0.8859], ["O", 0.1284, 0.4555, 0.7042], ["Ti", 0.6596, 0.4952, 0.9378], ["O", 0.9103, 0.2455, 0.8067], ["O", 0.4945, 0.1699, 0.6932], ["O", 0.5776, 0.9565, 0.8251], ["Ti", 0.5763, 0.9528, 0.7843], ["O", 0.3649, 0.8807, 0.7011], ["O", 0.8103, 0.0458, 0.9101], ["Mg", 0.6667, 0.1485, 0.8436], ["O", 0.4342, 0.6249, 0.7075], ["O", 0.5064, 0.8483, 0.9163], ["O", 0.4392, 0.8254, 0.7588], ["O", 0.6861, 0.825, 0.6589], ["Mg", 0.0549, 0.9363, 0.8031], ["O", 0.6653, 0.8508, 0.959], ["O", 0.5073, 0.4863, 0.6509], ["O", 0.8148, 0.3049, 0.8656], ["Ti", 0.1377, 0.1523, 0.6762], ["O", 0.4081, 0.9996, 0.7921], ["O", 0.6389, 0.5781, 0.7555], ["Ti", 0.8278, 0.3342, 0.9404]]}, "structure_after_r2scan": {"lattice_angstrom": [[9.567, 5.524, 0.0], [-9.567, 5.524, 0.0], [0.0, 0.0, 45.852]], "sites_fractional": [["Ga", 0.0026, 0.501, 0.6101], ["Ga", 0.1689, 0.8356, 0.6101], ["Ga", 0.0034, 0.9994, 0.6123], ["Ga", 0.1627, 0.3293, 0.6122], ["Ga", 0.3325, 0.6668, 0.6126], ["Ga", 0.3325, 0.1701, 0.6116], ["Ga", 0.5005, 0.4995, 0.6114], ["Ga", 0.6704, 0.8342, 0.6172], ["Ga", 0.5021, 0.9999, 0.6098], ["Ga", 0.665, 0.3329, 0.6102], ["Ga", 0.8371, 0.6682, 0.6118], ["Ga", 0.8329, 0.1704, 0.611], ["N", 0.1686, 0.6689, 0.5971], ["N", 0.3357, 0.0038, 0.598], ["N", 0.1655, 0.1662, 0.5973], ["N", 0.331, 0.4984, 0.5992], ["N", 0.5044, 0.8311, 0.5991], ["N", 0.4996, 0.3341, 0.5967], ["N", 0.6695, 0.6703, 0.5994], ["N", 0.8335, 0.0001, 0.6004], ["N", 0.6672, 0.1682, 0.5964], ["N", 0.8338, 0.5, 0.5981], ["N", 0.002, 0.8344, 0.597], ["N", 0.0004, 0.3333, 0.5967], ["Ga", 0.1673, 0.6671, 0.5549], ["Ga", 0.3338, 0.0011, 0.5552], ["Ga", 0.1663, 0.1666, 0.5552], ["Ga", 0.3325, 0.4995, 0.556], ["Ga", 0.5014, 0.8323, 0.5561], ["Ga", 0.4996, 0.3333, 0.5548], ["Ga", 0.6672, 0.6681, 0.5563], ["Ga", 0.8327, 0.9992, 0.5565], ["Ga", 0.6671, 0.1672, 0.5546], ["Ga", 0.8333, 0.5002, 0.5553], ["Ga", 0.0002, 0.8337, 0.555], ["Ga", 0.0003, 0.333, 0.5549], ["N", 0.0, 0.5, 0.5413], ["N", 0.1667, 0.8333, 0.5413], ["N", 0.0, 0.0, 0.5413], ["N", 0.1667, 0.3333, 0.5413], ["N", 0.3333, 0.6667, 0.5413], ["N", 0.3333, 0.1667, 0.5413], ["N", 0.5, 0.5, 0.5413], ["N", 0.6667, 0.8333, 0.5413], ["N", 0.5, 0.0, 0.5413], ["N", 0.6667, 0.3333, 0.5413], ["N", 0.8333, 0.6667, 0.5413], ["N", 0.8333, 0.1667, 0.5413], ["Ga", 0.0, 0.5, 0.4986], ["Ga", 0.1667, 0.8333, 0.4986], ["Ga", 0.0, 0.0, 0.4986], ["Ga", 0.1667, 0.3333, 0.4986], ["Ga", 0.3333, 0.6667, 0.4986], ["Ga", 0.3333, 0.1667, 0.4986], ["Ga", 0.5, 0.5, 0.4986], ["Ga", 0.6667, 0.8333, 0.4986], ["Ga", 0.5, 0.0, 0.4986], ["Ga", 0.6667, 0.3333, 0.4986], ["Ga", 0.8333, 0.6667, 0.4986], ["Ga", 0.8333, 0.1667, 0.4986], ["N", 0.1667, 0.6667, 0.4847], ["N", 0.3333, 1.0, 0.4847], ["N", 0.1667, 0.1667, 0.4847], ["N", 0.3333, 0.5, 0.4847], ["N", 0.5, 0.8333, 0.4847], ["N", 0.5, 0.3333, 0.4847], ["N", 0.6667, 0.6667, 0.4847], ["N", 0.8333, 1.0, 0.4847], ["N", 0.6667, 0.1667, 0.4847], ["N", 0.8333, 0.5, 0.4847], ["N", 0.0, 0.8333, 0.4847], ["N", 1.0, 0.3333, 0.4847], ["Ga", 0.1667, 0.6667, 0.442], ["Ga", 0.3333, 1.0, 0.442], ["Ga", 0.1667, 0.1667, 0.442], ["Ga", 0.3333, 0.5, 0.442], ["Ga", 0.5, 0.8333, 0.442], ["Ga", 0.5, 0.3333, 0.442], ["Ga", 0.6667, 0.6667, 0.442], ["Ga", 0.8333, 1.0, 0.442], ["Ga", 0.6667, 0.1667, 0.442], ["Ga", 0.8333, 0.5, 0.442], ["Ga", 0.0, 0.8333, 0.442], ["Ga", 1.0, 0.3333, 0.442], ["N", 0.0, 0.5, 0.428], ["N", 0.1667, 0.8333, 0.428], ["N", 0.0, 0.0, 0.428], ["N", 0.1667, 0.3333, 0.428], ["N", 0.3333, 0.6667, 0.428], ["N", 0.3333, 0.1667, 0.428], ["N", 0.5, 0.5, 0.428], ["N", 0.6667, 0.8333, 0.428], ["N", 0.5, 0.0, 0.428], ["N", 0.6667, 0.3333, 0.428], ["N", 0.8333, 0.6667, 0.428], ["N", 0.8333, 0.1667, 0.428], ["Ga", 0.0, 0.5, 0.3853], ["Ga", 0.1667, 0.8333, 0.3853], ["Ga", 0.0, 0.0, 0.3853], ["Ga", 0.1667, 0.3333, 0.3853], ["Ga", 0.3333, 0.6667, 0.3853], ["Ga", 0.3333, 0.1667, 0.3853], ["Ga", 0.5, 0.5, 0.3853], ["Ga", 0.6667, 0.8333, 0.3853], ["Ga", 0.5, 0.0, 0.3853], ["Ga", 0.6667, 0.3333, 0.3853], ["Ga", 0.8333, 0.6667, 0.3853], ["Ga", 0.8333, 0.1667, 0.3853], ["N", 0.1667, 0.6667, 0.3714], ["N", 0.3333, 1.0, 0.3714], ["N", 0.1667, 0.1667, 0.3714], ["N", 0.3333, 0.5, 0.3714], ["N", 0.5, 0.8333, 0.3714], ["N", 0.5, 0.3333, 0.3714], ["N", 0.6667, 0.6667, 0.3714], ["N", 0.8333, 1.0, 0.3714], ["N", 0.6667, 0.1667, 0.3714], ["N", 0.8333, 0.5, 0.3714], ["N", 0.0, 0.8333, 0.3714], ["N", 1.0, 0.3333, 0.3714], ["H", 0.3333, 1.0, 0.3491], ["H", 0.1667, 0.1667, 0.3491], ["H", 0.3333, 0.5, 0.3491], ["H", 0.5, 0.8333, 0.3491], ["H", 0.6667, 0.6667, 0.3491], ["H", 0.6667, 0.1667, 0.3491], ["H", 0.8333, 0.5, 0.3491], ["H", 0.0, 0.8333, 0.3491], ["H", 1.0, 0.3333, 0.3491], ["Ga", 0.9984, 0.4982, 0.0009], ["Ga", 0.1677, 0.833, 0.9998], ["Ga", 0.0027, 0.9978, 0.9995], ["Ga", 0.1685, 0.3322, 0.9991], ["Ga", 0.3351, 0.667, 0.9993], ["Ga", 0.3333, 0.1677, 0.0028], ["Ga", 0.498, 0.4995, 0.9992], ["Ga", 0.6674, 0.8363, 0.9994], ["Ga", 0.4993, 0.9993, 0.001], ["Ga", 0.6664, 0.334, 0.0013], ["Ga", 0.8294, 0.6641, 0.9996], ["Ga", 0.8318, 0.1676, 0.0004], ["N", 0.1671, 0.6657, 0.0133], ["N", 0.3333, 0.0001, 0.0147], ["N", 0.1649, 0.1662, 0.0147], ["N", 0.3335, 0.5004, 0.0137], ["N", 0.5002, 0.8326, 0.0144], ["N", 0.5006, 0.3358, 0.0144], ["N", 0.6642, 0.6679, 0.0134], ["N", 0.8364, 0.0015, 0.0129], ["N", 0.6648, 0.1667, 0.0147], ["N", 0.8338, 0.5009, 0.0146], ["N", 0.9984, 0.8284, 0.0136], ["N", 0.0013, 0.3316, 0.0138], ["Ga", 0.1671, 0.6667, 0.0562], ["Ga", 0.3335, 0.9997, 0.0569], ["Ga", 0.1657, 0.1668, 0.0568], ["Ga", 0.3335, 0.5002, 0.0562], ["Ga", 0.5, 0.8328, 0.0566], ["Ga", 0.5004, 0.3344, 0.0569], ["Ga", 0.6661, 0.6669, 0.0561], ["Ga", 0.8339, 0.0001, 0.0561], ["Ga", 0.6662, 0.1666, 0.0569], ["Ga", 0.8337, 0.5007, 0.0568], ["Ga", 0.9997, 0.8323, 0.0562], ["Ga", 0.0006, 0.3329, 0.0564], ["N", 0.0, 0.5, 0.0706], ["N", 0.1667, 0.8333, 0.0706], ["N", 0.0, 0.0, 0.0706], ["N", 0.1667, 0.3333, 0.0706], ["N", 0.3333, 0.6667, 0.0706], ["N", 0.3333, 0.1667, 0.0706], ["N", 0.5, 0.5, 0.0706], ["N", 0.6667, 0.8333, 0.0706], ["N", 0.5, 0.0, 0.0706], ["N", 0.6667, 0.3333, 0.0706], ["N", 0.8333, 0.6667, 0.0706], ["N", 0.8333, 0.1667, 0.0706], ["Ga", 0.0, 0.5, 0.1133], ["Ga", 0.1667, 0.8333, 0.1133], ["Ga", 0.0, 0.0, 0.1133], ["Ga", 0.1667, 0.3333, 0.1133], ["Ga", 0.3333, 0.6667, 0.1133], ["Ga", 0.3333, 0.1667, 0.1133], ["Ga", 0.5, 0.5, 0.1133], ["Ga", 0.6667, 0.8333, 0.1133], ["Ga", 0.5, 0.0, 0.1133], ["Ga", 0.6667, 0.3333, 0.1133], ["Ga", 0.8333, 0.6667, 0.1133], ["Ga", 0.8333, 0.1667, 0.1133], ["N", 0.1667, 0.6667, 0.1272], ["N", 0.3333, 1.0, 0.1272], ["N", 0.1667, 0.1667, 0.1272], ["N", 0.3333, 0.5, 0.1272], ["N", 0.5, 0.8333, 0.1272], ["N", 0.5, 0.3333, 0.1272], ["N", 0.6667, 0.6667, 0.1272], ["N", 0.8333, 1.0, 0.1272], ["N", 0.6667, 0.1667, 0.1272], ["N", 0.8333, 0.5, 0.1272], ["N", 0.0, 0.8333, 0.1272], ["N", 1.0, 0.3333, 0.1272], ["Ga", 0.1667, 0.6667, 0.1699], ["Ga", 0.3333, 1.0, 0.1699], ["Ga", 0.1667, 0.1667, 0.1699], ["Ga", 0.3333, 0.5, 0.1699], ["Ga", 0.5, 0.8333, 0.1699], ["Ga", 0.5, 0.3333, 0.1699], ["Ga", 0.6667, 0.6667, 0.1699], ["Ga", 0.8333, 1.0, 0.1699], ["Ga", 0.6667, 0.1667, 0.1699], ["Ga", 0.8333, 0.5, 0.1699], ["Ga", 0.0, 0.8333, 0.1699], ["Ga", 1.0, 0.3333, 0.1699], ["N", 0.0, 0.5, 0.1839], ["N", 0.1667, 0.8333, 0.1839], ["N", 0.0, 0.0, 0.1839], ["N", 0.1667, 0.3333, 0.1839], ["N", 0.3333, 0.6667, 0.1839], ["N", 0.3333, 0.1667, 0.1839], ["N", 0.5, 0.5, 0.1839], ["N", 0.6667, 0.8333, 0.1839], ["N", 0.5, 0.0, 0.1839], ["N", 0.6667, 0.3333, 0.1839], ["N", 0.8333, 0.6667, 0.1839], ["N", 0.8333, 0.1667, 0.1839], ["Ga", 0.0, 0.5, 0.2266], ["Ga", 0.1667, 0.8333, 0.2266], ["Ga", 0.0, 0.0, 0.2266], ["Ga", 0.1667, 0.3333, 0.2266], ["Ga", 0.3333, 0.6667, 0.2266], ["Ga", 0.3333, 0.1667, 0.2266], ["Ga", 0.5, 0.5, 0.2266], ["Ga", 0.6667, 0.8333, 0.2266], ["Ga", 0.5, 0.0, 0.2266], ["Ga", 0.6667, 0.3333, 0.2266], ["Ga", 0.8333, 0.6667, 0.2266], ["Ga", 0.8333, 0.1667, 0.2266], ["N", 0.1667, 0.6667, 0.2405], ["N", 0.3333, 1.0, 0.2405], ["N", 0.1667, 0.1667, 0.2405], ["N", 0.3333, 0.5, 0.2405], ["N", 0.5, 0.8333, 0.2405], ["N", 0.5, 0.3333, 0.2405], ["N", 0.6667, 0.6667, 0.2405], ["N", 0.8333, 1.0, 0.2405], ["N", 0.6667, 0.1667, 0.2405], ["N", 0.8333, 0.5, 0.2405], ["N", 0.0, 0.8333, 0.2405], ["N", 1.0, 0.3333, 0.2405], ["H", 0.3333, 1.0, 0.2628], ["H", 0.1667, 0.1667, 0.2628], ["H", 0.3333, 0.5, 0.2628], ["H", 0.5, 0.8333, 0.2628], ["H", 0.6667, 0.6667, 0.2628], ["H", 0.6667, 0.1667, 0.2628], ["H", 0.8333, 0.5, 0.2628], ["H", 0.0, 0.8333, 0.2628], ["H", 1.0, 0.3333, 0.2628], ["Ti", 0.3124, 0.3175, 0.9328], ["Ti", 0.2353, 0.7434, 0.6751], ["O", 0.5286, 0.0108, 0.6491], ["O", 0.0634, 0.6836, 0.6947], ["Mg", 0.5167, 0.6811, 0.9368], ["Ti", 0.3317, 0.0314, 0.7141], ["O", 0.9113, 0.7895, 0.7784], ["O", 0.2952, 0.8434, 0.8547], ["O", 0.9836, 0.4683, 0.961], ["Ti", 0.4962, 0.3291, 0.671], ["O", 0.2127, 0.6829, 0.9126], ["Ti", 0.6055, 0.5874, 0.8696], ["O", 0.7007, 0.8544, 0.7235], ["O", 0.7909, 0.4666, 0.9139], ["O", 0.0054, 0.6259, 0.8676], ["O", 0.5968, 0.4675, 0.7005], ["O", 0.6657, 0.3346, 0.7581], ["O", 0.1936, 0.3458, 0.9592], ["Ti", 0.9701, 0.6646, 0.7764], ["O", 0.8783, 0.5801, 0.7379], ["Mg", 0.7465, 0.7844, 0.7603], ["O", 0.4973, 0.9764, 0.9612], ["O", 0.2147, 0.0322, 0.8321], ["O", 0.6193, 0.6115, 0.9093], ["O", 0.6934, 0.1104, 0.765], ["O", 0.8219, 0.2023, 0.6506], ["O", 0.4311, 0.4643, 0.8581], ["O", 0.8929, 0.8352, 0.6994], ["O", 0.0289, 0.9907, 0.6521], ["Ti", 0.3481, 0.8379, 0.9368], ["O", 0.2873, 0.3149, 0.6978], ["O", 0.6859, 0.8704, 0.7904], ["O", 0.0249, 0.4913, 0.6496], ["O", 0.1337, 0.7919, 0.7974], ["Mg", 0.8, 0.1918, 0.7288], ["O", 0.8842, 0.5072, 0.7982], ["O", 0.796, 0.172, 0.9608], ["O", 0.8617, 0.3466, 0.6986], ["O", 0.2034, 0.1519, 0.915], ["Ti", 0.6626, 0.9956, 0.936], ["O", 0.4047, 0.1528, 0.7447], ["O", 0.6624, 0.7559, 0.8523], ["Ti", 0.502, 0.206, 0.7788], ["O", 0.1129, 0.2871, 0.6516], ["O", 0.0386, 0.9821, 0.961], ["Ti", 0.4895, 0.1593, 0.9029], ["O", 0.0621, 0.2422, 0.8669], ["O", 0.4135, 0.2875, 0.7948], ["O", 0.8762, 0.6892, 0.6511], ["O", 0.4886, 0.1313, 0.8624], ["Ti", 0.001, 0.5093, 0.7259], ["Ti", 0.8358, 0.4781, 0.8751], ["Mg", 0.5117, 0.8386, 0.7176], ["O", 0.3395, 0.9941, 0.9159], ["O", 0.4929, 0.4908, 0.958], ["Mg", 0.5845, 0.6336, 0.6816], ["O", 0.646, 0.1648, 0.9161], ["O", 0.3228, 0.1715, 0.9625], ["O", 0.3263, 0.2062, 0.6509], ["O", 0.1797, 0.8394, 0.6508], ["Ti", 0.682, 0.484, 0.7364], ["O", 0.4874, 0.3179, 0.9156], ["O", 0.9697, 0.1236, 0.696], ["Ti", 0.2498, 0.4112, 0.8654], ["O", 0.6772, 0.0496, 0.6999], ["O", 0.2814, 0.4341, 0.9071], ["Ti", 0.2901, 0.4598, 0.7176], ["O", 0.2757, 0.4143, 0.7562], ["O", 0.3214, 0.6781, 0.6523], ["O", 0.1228, 0.6376, 0.7544], ["O", 0.2024, 0.3447, 0.823], ["O", 0.9639, 0.3479, 0.913], ["O", 0.9222, 0.9828, 0.8247], ["Ti", 0.7291, 0.9117, 0.8309], ["Ti", 0.8137, 0.324, 0.7875], ["O", 0.2055, 0.8569, 0.96], ["Ti", 0.259, 0.3057, 0.7883], ["Mg", 0.1554, 0.4877, 0.9351], ["Ti", 0.9856, 0.3445, 0.6709], ["O", 0.7109, 0.5136, 0.8579], ["O", 0.8093, 0.0879, 0.8516], ["Ti", 0.2632, 0.8197, 0.7685], ["O", 0.2257, 0.5546, 0.8589], ["O", 0.1841, 0.0256, 0.6959], ["Ti", 0.6386, 0.1465, 0.6721], ["O", 0.1011, 0.1416, 0.7884], ["O", 0.9262, 0.3629, 0.7519], ["Ti", 0.0069, 0.1805, 0.8254], ["O", 0.6343, 0.3135, 0.6503], ["O", 0.7836, 0.6337, 0.9604], ["O", 0.6803, 0.3551, 0.9612], ["O", 0.3383, 0.6702, 0.9585], ["Ti", 0.8072, 0.9381, 0.6917], ["O", 0.6477, 0.2392, 0.8084], ["O", 0.2155, 0.9043, 0.7437], ["Ti", 0.3516, 0.0046, 0.835], ["Ti", 0.1871, 0.6841, 0.8735], ["Ti", 0.0058, 0.8063, 0.6752], ["Ti", 0.1932, 0.0203, 0.942], ["Ti", 0.8937, 0.2006, 0.8859], ["O", 0.1311, 0.4676, 0.7042], ["Ti", 0.6609, 0.4996, 0.9379], ["O", 0.9172, 0.2567, 0.8071], ["O", 0.4968, 0.1716, 0.6924], ["O", 0.5826, 0.9615, 0.8257], ["Ti", 0.5772, 0.9566, 0.7849], ["O", 0.3614, 0.876, 0.7005], ["O", 0.8091, 0.0516, 0.91], ["Mg", 0.6669, 0.1526, 0.844], ["O", 0.4348, 0.628, 0.7076], ["O", 0.5064, 0.8518, 0.9163], ["O", 0.4397, 0.8314, 0.7591], ["O", 0.6895, 0.829, 0.6593], ["Mg", 0.0587, 0.945, 0.803], ["O", 0.665, 0.8541, 0.9591], ["O", 0.5138, 0.4905, 0.651], ["O", 0.8141, 0.3091, 0.8662], ["Ti", 0.1394, 0.1553, 0.677], ["O", 0.4092, 0.0042, 0.7935], ["O", 0.6361, 0.5833, 0.7564], ["Ti", 0.8281, 0.3375, 0.9407]]}, "definitions": "The barrier for holes is the channel's valence edge less the insulator's, and that for electrons is the insulator's conduction edge less the channel's. By our own rule, the glass's valence edge passes over one filled level for every 20 anions, which in oxides usually puts it 0.2 to 0.7 eV under the highest, and with nitrogen can put it further. Its conduction edge passes over up to as many empty levels that are spread over fewer than ten atoms.", "run_times": ["r²SCAN and HSE06 on the channel's crystal (4 atoms): 11 s on 16 vCPUs (Intel Xeon).", "melt, quench and vibrations of the glass with PET-MAD, 6 runs (112 atoms): 972 to 2,424 s each on 4 vCPUs (AMD EPYC, Intel Xeon).", "r²SCAN relaxation of the glass in the DFT code, 6 runs (112 atoms): 148 to 806 s each on 16 vCPUs (AMD EPYC).", "levels of the glass in the DFT code, once with HSE06 and twice with dielectric-dependent PBE0, 6 runs (112 atoms): 353 to 775 s each on 16 vCPUs (AMD EPYC, Intel Xeon).", "melt and quench of the insulator on the channel with PET-MAD, 10 runs (289 atoms): 907 to 1,509 s each on 16 vCPUs (AMD EPYC, Intel Xeon).", "r²SCAN relaxation of the stack in the DFT code, 10 runs (379 atoms): 307 to 1,224 s each on 16 vCPUs (AMD EPYC, Intel Xeon)."]}